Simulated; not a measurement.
{"formula": "Li3MnPdO6", "space_group": "C2", "property": "relaxed structure and formation energy", "method": {"name": "r²SCAN", "program": "dft", "known_error": "On oxides and halides in our tests, it missed measured formation enthalpies by 0.07 eV per atom and volumes by 1% on average. Its competing phases and elements may have used any of our builds. Put on one zero, their energies agreed within 0.13 meV per atom in nine of ten, but about one magnetic run in fifty ended in another state."}, "notes": ["A learned potential took the relaxation's first steps, and DFT finished it. No distortion of lower symmetry was looked for, except any that an order of spins or orbitals brings, so the crystal may be unstable against one.", "The hull is built from a list of measured and predicted phases of these elements, in the same method. Most of those were relaxed by a learned potential and then loosely by DFT, which in a few left the potential's cell as it was.", "In our tests the cohesive energies of 22 transition metals missed by 0.4 eV per atom on average, and a compound carries its elements' errors in proportion.", "The states at the Fermi level are averaged over about 0.1 eV.", "A label such as Li1 counts that element's sites, in the structure's order.", "Our list of phases has no other structure of this formula, so none was compared.", "Without a U, r²SCAN can turn an insulating oxide or halide with moments into a metal.", "r²SCAN can give a metal moments that are too large, or that the real one lacks, and can choose the wrong order."], "structure": {"cell": {"a": 5.06, "b": 8.593, "c": 5.112, "beta": 110.66}, "sites": [["Li", "2a", 0, 0, 0], ["Li", "2a", 0, 0.3411, 0], ["Li", "2b", 0, 0.5007, 0.5], ["Mn", "2b", 0, 0.8222, 0.5], ["Pd", "2b", 0, 0.162, 0.5], ["O", "4c", 0.2152, 0.9839, 0.7232], ["O", "4c", 0.2373, 0.8239, 0.2849], ["O", "4c", 0.2466, 0.1747, 0.2749]], "relaxed_in": "r²SCAN", "before_relaxation": {"source": "a calculated one from the Open Quantum Materials Database", "space_group": "C2", "cell": {"a": 5.061, "b": 8.634, "c": 5.034, "beta": 110.19}, "sites": [["Li", "2a", 0, 0, 0], ["Li", "2a", 0, 0.3395, 0], ["Li", "2b", 0, 0.5024, 0.5], ["Mn", "2b", 0, 0.8231, 0.5], ["Pd", "2b", 0, 0.1626, 0.5], ["O", "4c", 0.2221, 0.9853, 0.7273], ["O", "4c", 0.241, 0.8261, 0.2765], ["O", "4c", 0.2485, 0.1725, 0.2657]]}}, "values": {"formation_energy_eV_per_atom": -1.581, "energy_above_hull_meV_per_atom": 115, "cohesive_energy_eV_per_atom": 4.23, "band_gap_eV": 0.0, "states_at_fermi_level_per_eV_per_atom": 0.27, "unenhanced_sommerfeld_coefficient_mJ_per_K2_per_mol_of_atoms": 0.64, "density_g_per_cm3": 4.44, "volume_Å3_per_atom": 9.45, "magnetic_order": "ferromagnetic", "kind_of_order_is_decided_in_this_method": true, "net_moment_μB_per_formula_unit": 2.0, "dimensions_of_bonding": 3, "is_polar": true, "nearest_neighbours_Å": {"Mn–O": 1.88, "Pd–O": 1.97, "Li–O": 2.04}, "neighbours": {"Li1 and Li2": "6 O at 2.04 to 2.30 Å [LiO₆ octahedron, uneven bonds, angles 78 to 106°]", "Li3": "6 O (2 at 2.04, 2 at 2.06 and 2 at 2.14 Å) [LiO₆ octahedron, angles 79 to 99°]", "Mn": "6 O (4 at 1.88 and 2 at 1.89 Å) [MnO₆ octahedron, angles 85 to 95°]", "Pd": "6 O (2 at 1.97, 2 at 1.98 and 2 at 1.99 Å) [PdO₆ octahedron, angles 79 to 96°]", "O1, O2 and O3": "1 Mn at 1.88 to 1.89 Å, 1 Pd at 1.97 to 1.99 Å and 3 Li at 2.04 to 2.30 Å"}, "shortest_distances_of_other_pairs_Å": {"Li–Mn": 2.76, "Li–Li": 2.88, "Mn–Pd": 2.88, "Li–Pd": 2.89}, "lowest_mixture_of_other_formulas": [{"formula": "Li2MnO3", "space_group": "C2/m", "share_of_atoms": 0.545, "formation_energy_eV_per_atom": -2.255, "structure_is_from": "the Materials Project"}, {"formula": "Li4Pd5O12", "space_group": "C2/c", "share_of_atoms": 0.318, "formation_energy_eV_per_atom": -1.047, "structure_is_from": "our own calculations"}, {"formula": "Li2PdO3", "space_group": "C2/m", "share_of_atoms": 0.091, "formation_energy_eV_per_atom": -1.443, "structure_is_from": "the Materials Project"}, {"formula": "O2", "space_group": "C2/m", "share_of_atoms": 0.045, "formation_energy_eV_per_atom": -0.028, "structure_is_from": "the Materials Project"}], "energy_above_that_mixture_meV_per_atom": 115}, "notes_on_the_results": {"notes": ["Through their 6 O, Li1 and Li2 each share edges with 5 Li, 2 Mn and 2 Pd, and corners with 2 Li (Li–O–Li 168 to 172°), 2 Mn and 2 Pd. Through its 6 O, Li3 shares edges with 4 Li, 3 Mn and 3 Pd, and corners with 4 Li (Li–O–Li 168 to 172°). Through its 6 O, Mn shares edges with 7 Li and 3 Pd, and corners with 4 Li. Through its 6 O, Pd shares edges with 7 Li and 3 Mn, and corners with 4 Li.", "The formation energy is relative to bcc Li, antiferromagnetic δ-Mn (lower in r²SCAN than its usual form), fcc Pd (ferromagnetic in r²SCAN, unlike the real metal; the moments lower that metal by about 10 meV per Pd atom) and O₂ molecules.", "Its Fermi level lies about 0.4 eV below a gap of about 1.8 eV, with 1 hole between them for every 11 atoms."]}, "run_times": {"relaxation_and_ground_state": ["The learned potential PET-OMat, first guess at the structure, which DFT may not use (11 atoms): 12 s on 4 vCPUs (AMD EPYC).", "r²SCAN single point, 4 runs (11 atoms): from 16 s (100 k-points, spin-polarised) to 44 s (256 k-points, spin-polarised, light settings) on 4 vCPUs (Intel Xeon), summing to 1.9 min.", "r²SCAN single point, 28 runs (spin-polarised): from 8 s (11 atoms, 294 k-points, light settings) to 1.8 min (22 atoms, 480 k-points) on 16 vCPUs, summing to 13 min.", "r²SCAN relaxation, 4 runs (spin-polarised): from 26 s (22 atoms, 192 k-points, 5 steps) to 5.9 min (44 atoms, 240 k-points, 5 steps) on 16 vCPUs (Intel Xeon), summing to 8.4 min.", "r²SCAN single point with band energies, 3 runs (11 atoms, 960 k-points, spin-polarised): from 42 s (bands at 17 k-points) to 1.9 min (bands at 631 k-points) on 16 vCPUs (Intel Xeon), summing to 3.4 min.", "Together these used 6.6 vCPU-hours."]}}